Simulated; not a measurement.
{"formula": "Cs4La3CeTe8", "space_group": "R-3m", "property": "relaxed structure and formation energy", "method": {"name": "r²SCAN+rVV10", "program": "dft", "known_error": "On compounds with a large volume per atom in our tests, it missed measured formation enthalpies by 0.06 eV per atom and volumes by 1.7% on average."}, "notes": ["A learned potential took the relaxation's first steps, and DFT finished it. No distortion of lower symmetry was looked for, except any that an order of spins or orbitals brings, so the crystal may be unstable against one.", "The values with spin–orbit coupling rest on a further run, with no atom moved and the spins started along c. All the others leave it out.", "The hull is built from a list of measured and predicted phases of these elements, in the same method. Most of those were relaxed by a learned potential and then loosely by DFT, which in a few left the potential's cell as it was.", "A label such as Cs1 counts that element's sites, in the structure's order.", "The formation energy is relative to bcc Cs, double hcp La, fcc Ce and trigonal Te.", "Our list of phases has no other structure of this formula, so none was compared.", "r²SCAN leaves the 4f electron of trivalent Ce at the Fermi level, which can make an insulator a metal. A partly filled 4f shell has several states in r²SCAN, and a calculation can end in one that is up to 0.1 eV per atom above the lowest.", "r²SCAN+rVV10 can choose the wrong magnetic order, or give one to a crystal that really has none.", "The moment on Ce is the spin alone, without the orbital moment, which opposes the spin and is usually larger."], "caution": "Some of these results are doubtful; see the notes after them.", "values": {"formation_energy_eV_per_atom": -1.739, "energy_above_hull_meV_per_atom": 0, "cohesive_energy_eV_per_atom": 4.25, "band_gap_eV": 1.05, "density_g_per_cm3": 5.13, "volume_Å3_per_atom": 42.68, "magnetic_order": "ferromagnetic", "kind_of_order_is_decided_in_this_method": false, "net_moment_μB_per_formula_unit": 1.0, "formation_energy_with_spin_orbit_eV_per_atom": -1.733, "band_gap_with_spin_orbit_eV": 0.99, "dimensions_of_bonding": 3, "is_polar": false, "nearest_neighbours_Å": {"Ce–Te": 3.23, "La–Te": 3.24, "Cs–Te": 3.81}, "neighbours": {"Cs1": "6 Te at 3.83 Å [CsTe₆ octahedron, angles 77 to 103°]", "Cs2": "6 Te at 3.81 Å [CsTe₆ octahedron, angles 76 to 104°]", "La": "6 Te (2 at 3.24 and 4 at 3.25 Å) [LaTe₆ octahedron, angles 86 to 94°]", "Ce": "6 Te at 3.23 Å [CeTe₆ octahedron, angles 87 to 93°]", "Te1": "3 La at 3.24 Å and 3 Cs at 3.81 Å", "Te2": "1 Ce at 3.23 Å, 2 La at 3.25 Å and 3 Cs (2 at 3.81 and 1 at 3.83 Å)"}, "lowest_mixture_of_other_formulas": [{"formula": "CsLaTe2", "space_group": "R-3m", "share_of_atoms": 0.75, "formation_energy_eV_per_atom": -1.759, "structure_is_by_analogy": true}, {"formula": "CsCeTe2", "space_group": "R-3m", "share_of_atoms": 0.25, "formation_energy_eV_per_atom": -1.679, "structure_is_by_analogy": true}], "energy_above_that_mixture_meV_per_atom": 0}, "structure": {"cell": {"a": 9.439, "c": 26.554}, "sites": [["Cs", "3a", 0, 0, 0], ["Cs", "9e", 0.5, 0, 0], ["La", "9d", 0.5, 0, 0.5], ["Ce", "3b", 0, 0, 0.5], ["Te", "6c", 0, 0, 0.233], ["Te", "18h", 0.1656, 0.8344, 0.566]], "relaxed_in": "r²SCAN+rVV10", "before_relaxation": {"source": "a calculated one from the Alexandria database", "space_group": "R-3m", "cell": {"a": 9.538, "c": 26.739}, "sites": [["Cs", "3a", 0, 0, 0], ["Cs", "9e", 0.5, 0, 0], ["La", "9d", 0.5, 0, 0.5], ["Ce", "3b", 0, 0, 0.5], ["Te", "6c", 0, 0, 0.232], ["Te", "18h", 0.1656, 0.8344, 0.5649]]}}, "notes_on_the_results": {"notes": ["Another state ties with parallel spins, which are shown by convention.", "Through its 6 Te, La shares edges with 4 La and 2 Ce. Through its 6 Te, Ce shares edges with 6 La. That count leaves out Cs.", "The magnetic order is undecided, since the lowest states are too close to rank with confidence. The spins lie 9.4 Å or more apart and hardly couple, so they would be paramagnetic at all but the lowest temperatures.", "Whether the band gap is direct is left open, since the calculated cell is nearly 4 copies of a smaller one, whose bands it folds together.", "Beside the open 4f shell of trivalent Ce, the gap in r²SCAN+rVV10 usually opens at the 4f levels, and one of this size was typically a third of HSE06's in our tests."]}, "run_times": {"relaxation_and_ground_state": ["The learned potential PET-MAD, first guess at the structure, which DFT may not use (16 atoms): 9 s on 4 vCPUs (AMD EPYC).", "r²SCAN+rVV10 single point, 3 runs (16 atoms, 16 k-points): from 78 s (spin-polarised, light settings) to 1.9 min (spin-polarised) on 4 vCPUs (Intel Xeon), summing to 4.7 min.", "r²SCAN+rVV10 single point, 4 runs (spin-polarised, light settings): from 22 s (16 atoms, 32 k-points) to 1.9 min (32 atoms, 16 k-points) on 16 vCPUs (Intel Xeon), summing to 3.7 min.", "r²SCAN+rVV10 relaxation, 3 runs (spin-polarised): from 3.8 min (16 atoms, 4×4×4 k-mesh, 2 steps) to 5.3 min (16 atoms, 3×3×3 k-mesh, 7 steps) on 16 vCPUs (Intel Xeon), summing to 13 min.", "r²SCAN+rVV10 single point with band energies, 3 runs (16 atoms, spin-polarised): from 57 s (16 k-points, bands at 13 k-points) to 2.0 min (4×4×4 k-mesh, bands at 26 k-points) on 16 vCPUs (Intel Xeon), summing to 4.3 min.", "r²SCAN+rVV10+SOC single point with band energies (16 atoms, 16 k-points, bands at 13 k-points): 4.5 min on 16 vCPUs (Intel Xeon).", "Together these used 7.1 vCPU-hours."]}}